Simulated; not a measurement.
{"formula": "GeSiO4", "space_group": "P3_121", "property": "point defect", "of": {"defect": "O vacancy", "site": ["O", "6c", 0.1063, 0.7015, 0.2791]}, "method": {"name": "r²SCAN supercell at one k-point, searched from several starting structures in PBEsol, corrected for its size, and set against HSE06's band edges", "program": "VASP 6.6.1, with our DFT code for the band edges and the permittivity, and pydefect 0.10.1 for the correction", "known_error": "Seven anion vacancies' levels were 0.6 eV from measured ones on average; formation energies were 0.5 eV off for Schottky and Frenkel pairs, nearly all in halides, and a like calculation of neutral oxygen vacancies was 0.8 eV off."}, "notes": ["Charges from +2 to 0 were calculated, in a supercell of 72 atoms whose images lie 9.9 Å apart. There, at one mean-value k-point, away from Γ, VASP relaxed nine defect structures with PBEsol, and then, with r²SCAN, the best at each charge that the defect held. A relaxation stops, often at its first step in the second functional, once it is predicted to gain under 4 meV more in the first or 8 meV in the second, and that gain is counted. One that runs out of steps may have up to 50 meV left. The size correction (after Kumagai and Oba) uses a static permittivity of 5.1 to 5.3 by axis. Of two sites it is on the one that is lowest at a charge of +2, by 0.03 eV in PBEsol. Its other charges were started only there, and on another site its levels may differ.", "The remaining notes are on the crystal's structure and ground state.", "The gap in r²SCAN is typically 20 to 30% too narrow, by our tests."], "caution": "Some of these results are doubtful; see the notes after them.", "values": {"host_band_gap_eV": 6.5, "stable_charges": [2, 0], "further_charges_may_be_stable": true, "transition_levels": [{"charges": "+2/0", "above_valence_band_eV": 2.52, "below_conduction_band_eV": 3.99}], "formation_energy_with_fermi_level_at_valence_band_top_eV": {"+2": -3.48, "+1": -0.88, "0": 1.55}, "formation_energy_with_fermi_level_in_mid_gap_eV": 1.55, "growth_for_these_energies": {"favours_the_defect": "most", "chemical_potentials_from_elements_at_0_K_eV": {"O": -2.73}, "in_equilibrium_with": ["the phases into which the crystal would decompose, in its place", "elemental Ge", "solid SiO₂ from the Materials Project"]}, "opposite_growth": {"chemical_potentials_from_elements_at_0_K_eV": {"O": -1.1}, "in_equilibrium_with": ["the phases into which the crystal would decompose, in its place", "O₂ gas at 1000 K and 1 bar"], "adds_to_formation_energy_eV": 1.63}, "capture_of_a_carrier": {"charge_before": 2, "captures": "electron", "zero_phonon_line_eV": 3.9, "relaxation_energy_eV": 2.61, "mean_phonon_energy_meV": 29, "huang_rhys_factor": 88.8, "classical_barrier_to_nonradiative_capture_eV": 0.16, "emission_peak_if_radiative_eV": 1.3, "emission_width_at_300_K_eV": 0.91}}, "structure": {"cell": {"a": 4.95, "c": 11.063}, "sites": [["Ge", "3a", 0.4577, 0, "1/3"], ["Si", "3b", 0.4588, 0, "5/6"], ["O", "6c", 0.1063, 0.7015, 0.2791], ["O", "6c", 0.1254, 0.7195, 0.7867]], "relaxed_in": "r²SCAN", "starting_structure": "an ordered model of a disordered alloy, made by putting other elements into a structure from the Materials Project or the Crystallography Open Database and relaxing it with the learned potential PET-OMat"}, "ground_state": {"method": "r²SCAN", "program": "our DFT code", "energy_above_hull_meV_per_atom": 41, "magnetic_order": "none"}, "notes_on_the_results": {"notes": ["Aligned by the mean electrostatic potential, HSE06's valence-band top lies 0.86 eV below r²SCAN's, and its conduction-band bottom 0.36 eV above r²SCAN's, whose gap is 5.28 eV with the supercell's settings. Unless it is said below, a deep level stays put while those edges move, so its depth changes by that edge's shift.", "The level (+2/0) takes more than one electron at once, but there the charge +1 lies 0.09 eV higher, so near that a negative U isn't shown.", "At a charge of +2, one Si atom nearby moves 1.4 Å away from the site, and then has 4 O at 1.60 to 1.81 Å. At a charge of 0, its nearest Si (at first 1.62 Å away) moves about 0.25 Å inwards, and its nearest Ge (at first 1.73 Å away) moves about 0.3 Å inwards.", "These energies put the crystal 41 meV per atom above its competing phases of other formulas, so it is taken as level with them, which narrows the chemical potentials' range or fixes them.", "At a charge of +2 the defect can capture an electron from the conduction-band bottom, which frees 3.90 eV. The atoms then move, by 11.0 amu^½ Å in mass-weighted distance, and give 2.61 eV to phonons, so the emission peaks at 1.30 eV. Of that relaxation, 0.29 eV is the correction for the cell's size, mostly for the ions' polarisation beyond it. The motion and its forces are only those within the cell. By the forces that set off that motion, the phonons' mean energy is 29 meV, and so the Huang–Rhys factor is 89. That makes the band 0.65 eV wide at half its height in the cold, and 0.91 eV at 300 K. The two states' parabolas cross 0.16 eV up, which is the classical barrier to capture without light. Any error in HSE06's gap passes into these energies. This capture is at the level (+2/+1), 2.60 eV above the valence-band top and 3.90 eV below the conduction-band bottom. That isn't among the levels above, since the state at a charge of +1 misses being stable by 0.09 eV where it comes nearest. In that state, with one unpaired electron and 54% of the atoms' spin on one Ge, one Si atom nearby moves 1.3 Å away from the site, and then has 4 O at 1.59 to 1.81 Å. Stiff modes rule the phonons' mean energy, so the Huang–Rhys factor is a lower bound. The electron is taken from its band's edge, though by this method it first traps itself in this crystal, by perhaps 0.29 eV, which would lower the zero-phonon line by as much. In our tests in GaN, this method's emission peaks were 0.15 to 0.9 eV too low.", "No run was made at a negative charge, since the search stops where PBEsol shows no level of the defect's own for more electrons, so such a state isn't ruled out.", "O₂ is taken as no richer than at 1000 K and 1 bar, and all else is at 0 K. With the Fermi level less than 1.74 eV above the valence-band top its energy is below zero, so it would form until it had pushed the Fermi level back.", "Only the nearest neighbours are listed, so longer bonds may be left out. HSE06 often makes so wide a gap too narrow, by a few tenths of an eV or, in the widest, by over 2 eV, so levels may lie further from one edge or both than is given, and one just inside the true gap may be missed. The edges' error also passes into the formation energies of charged states, and of those with a shallow or localised carrier."]}, "run_times": {"this_property": ["Our DFT code, r²SCAN single point (18 atoms, 50 k-points): 7 s on 4 vCPUs (AMD EPYC).", "Our DFT code, HSE06 single point with band energies (18 atoms, 36 k-points, bands at 1 k-point): 31 s on 16 vCPUs (AMD EPYC).", "Our DFT code, r²SCAN single point with band energies (18 atoms, 108 k-points, bands at 4 k-points): 14 s on 4 vCPUs (AMD EPYC).", "Our DFT code, r²SCAN DFPT Γ-point phonons, permittivity and Born charges with their ground state (18 atoms, 50 k-points, 50-point k-mesh for the density and further k-points of its own for the field's response): 34 s on 16 vCPUs (AMD EPYC).", "pydefect, finite-size charge corrections, 9 runs: 2 s each on 4 vCPUs, summing to 18 s.", "Its runs, timed or not, include those on the perfect crystal, and any on an element, but not those behind its hull of competing phases."]}}